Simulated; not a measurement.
{"formula": "Ni2Si", "space_group": "Pnma", "property": "dilute substitutional solute", "of": {"solute": "B", "on_the_site_of": "Si"}, "method": {"name": "r²SCAN supercell, relaxed in a fixed cell and corrected for its strain", "program": "dft", "known_error": "In pure non-magnetic metals, plain r²SCAN missed 22 measured heats of solution by 0.13 eV on average and up to 0.5, 32 changes of volume by 0.6 Å³ and up to 3.8, with transition metals' the worst, and 18 bindings with a vacancy by 0.07 eV and up to 0.2, and all three heats at saturation were 0.3 to 0.7 eV too high; no compound was checked."}, "notes": ["One atom of B took the place of one of Si in a supercell of 72 atoms that repeats every 9.3 Å, and the atoms were relaxed in the fixed cell.", "No site between the atoms was calculated, and B usually prefers one in a metal. Each relaxation kept its starting symmetry, so a lower form with less would have been missed. Zero-point motion and the entropy of vibrations are left out."], "values": {"replaces": "Si", "heat_of_solution_from_its_element_eV": 0.0, "chemical_potential_of_the_replaced_atom_for_that_heat_from_its_element_eV": -1.27, "heat_of_solution_at_saturation_eV": 0.69, "change_of_volume_Å3_per_solute_atom": -5.4}, "structure": {"cell": {"a": 4.935, "b": 3.698, "c": 7.006}, "sites": [["Ni", "4c", 0.042, 0.25, 0.2058], ["Ni", "4c", 0.1707, 0.25, 0.56], ["Si", "4c", 0.2102, 0.25, 0.8857]], "relaxed_in": "r²SCAN", "starting_structure": "a measured one from the Crystallography Open Database"}, "ground_state": {"method": "r²SCAN", "program": "dft", "energy_above_hull_meV_per_atom": 0, "magnetic_order": "none"}, "notes_on_the_results": {"notes": ["Its heat of solution on Si is 0.00 eV, counted from α-rhombohedral B (space group R-3m). That is for the growth of the host that favours the solute most, with a chemical potential, counted from the element at 0 K, of −1.27 eV for Si, in equilibrium with solid Ni₃Si from the Materials Project. At saturation the heat on Si is 0.69 eV, with chemical potentials, counted from the elements at 0 K, of −0.14 eV for B and −0.72 eV for Si, in equilibrium with solid Ni₆Si₂B from the Materials Project. The higher that is, the less dissolves there. The other elements' sites weren't calculated, and may be cheaper.", "Relaxing moves the nearest atoms: 10 Ni by between 0.19 Å inwards and 0.13 Å outwards. By the cell's stress and the host's bulk modulus, each atom of B would shrink the crystal by 5.4 Å³, or 51% of a mean atom's volume. For the fixed cell's strain, 0.02 eV has been taken off its energy there. No moment was put on the solute."]}, "run_times": {"this_property": ["Choice of a supercell: 2 s on 16 vCPUs (Intel Xeon).", "r²SCAN single point, 5 runs: from 42 s (12 atoms, 1,152 k-points) to 5.9 min (72 atoms, 192 k-points) on 16 vCPUs, summing to 11 min.", "r²SCAN relaxation in a fixed cell, 2 runs (72 atoms, 24 k-points, 5 steps): 80 s to 1.9 min each on 16 vCPUs (AMD EPYC).", "Together these used 3.7 vCPU-hours.", "Its runs, timed or not, include those on the perfect crystal, but not any shared ones behind its elements' energies and its competing phases."]}}